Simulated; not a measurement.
{"formula": "KBr", "space_group": "Fm-3m", "property": "an insulator's onset of absorption, refractive index and limiting solar efficiency", "method": {"name": "an absorption spectrum, starting from the crystal as relaxed in r²SCAN+rVV10", "program": "dft", "settings": {"gap": "own", "wavelength": 589, "thickness": 500}, "run_in": "r²SCAN+rVV10", "by_quantity": ["optical gap: r²SCAN+rVV10 with independent particles and r²SCAN+rVV10's gap, where absorption reaches 1 per μm", "birefringence: r²SCAN+rVV10 with independent particles and r²SCAN+rVV10's gap, at 589 nm; in size", "birefringence: r²SCAN+rVV10 with independent particles and r²SCAN+rVV10's gap, at long wavelengths; in size", "electronic permittivity: r²SCAN+rVV10 with independent particles and r²SCAN+rVV10's gap", "refractive index: r²SCAN+rVV10 with independent particles and r²SCAN+rVV10's gap, at 589 nm", "refractive index: r²SCAN+rVV10 with independent particles and r²SCAN+rVV10's gap, at long wavelengths"], "in_general": "Direct transitions are summed as independent particles, usually on r²SCAN's bands, and all are moved by one shift, to the chosen method's least direct gap. Excitons, local fields, phonons and spin–orbit coupling are left out. Abbe numbers are typically a quarter too high, and absorption near the edge is often only half the measured. The DFT code gives the shifted dielectric function and the gap's transitions, from few k-points, since it interpolates by k·p theory. Our own scripts work out the absorption, indices, Kane energy and a film's limiting efficiency under NREL's ASTM G173 spectrum."}, "values": {"photon_energy_at_which_absorption_reaches_1_per_μm_in_eV": 5.07, "height_of_the_onset_of_absorption_above_the_band_gap_in_eV": 0.01, "Kane_energy_of_the_transition_across_the_least_direct_gap_in_eV": 7.78, "spread_of_the_onset_of_absorption_between_polarisations_in_eV": 0, "absorption_coefficient_at_589_nm_in_per_μm": 0, "limiting_solar_efficiency_of_a_film_500_nm_thick_in_%": 0, "refractive_index_at_589_nm": 1.67, "refractive_index_at_589_nm_if_that_lies_below_the_direct_gap": 1.67, "long-wave_refractive_index_by_independent_particles": 1.64, "electronic_permittivity_by_independent_particles": 2.7, "birefringence_at_589_nm": 0, "birefringence_at_589_nm_if_that_lies_below_the_direct_gap": 0, "long-wave_birefringence_by_independent_particles": 0, "Abbe_number": 32.4}, "structure": {"cell": {"a": 6.54}, "sites": [["K", "4a", 0, 0, 0], ["Br", "4b", 0.5, 0.5, 0.5]], "relaxed_in": "r²SCAN+rVV10", "starting_structure": "a measured one from the Crystallography Open Database"}, "notes_on_the_results": {"notes": ["Optical spectrum by independent particles, in the DFT code with r²SCAN+rVV10, without excitons, local fields, phonons or spin–orbit coupling. The least direct gap is the same as in r²SCAN+rVV10, 5.05 eV. That is also its band gap.", "The transition across r²SCAN+rVV10's least direct gap, at Γ, is allowed: its Kane energy 2|p|²/m is 7.78 eV, as a mean over polarisations. That is summed over the 3 transitions within about 0.03 eV of the lowest.", "Averaged over polarisations, absorption reaches 1 per μm (10⁴ cm⁻¹) at 5.07 eV, which is 0.01 eV above the band gap of 5.05 eV, and 10 per μm at 5.93 eV. At 589 nm (2.10 eV) there is none.", "Up to 12 eV, the mean ε₂ has peaks of 4.8 at 7.5 eV and 5.3 at 10.1 eV.", "With the ions held, the mean permittivity is 2.70 in the static limit, for a long-wave index of 1.64. At 589 nm the refractive index is 1.67. The index rises by 0.0207 from 656 to 486 nm, for an Abbe number of 32.4.", "So wide a gap takes little sunlight: a film 500 nm thick would have a limiting efficiency of 0.0%."]}, "run_times": {"this_calculation": ["r²SCAN+rVV10 single point with independent-particle optics, 2 runs (2 atoms, 6×6×6 k-mesh): 3 s (1 k-point for the optics, 8 empty bands) and 5 s (13 empty bands) on 4 vCPUs (Intel Xeon)."]}}